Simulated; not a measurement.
{"formula": "Rb3NaPu2Se6", "space_group": "C2/m", "property": "altermagnetism and spin splitting", "method": {"name": "r²SCAN+rVV10", "program": "dft", "known_error": "Its classing of a given order agreed with a second analysis for all 137 antiferromagnets in our tests, so it is as sure as the calculated order and structure."}, "notes": ["These values belong to the calculated collinear order, which may well not be the real one, and another order would have others.", "The values leave out spin–orbit coupling.", "The remaining notes are on the crystal's structure and ground state.", "A partly filled 5f shell has several states in r²SCAN, and a calculation can end in one that is up to 0.1 eV per atom above the lowest, with another gap and another ranking of the magnetic orders.", "The moments on plutonium are the spins alone, without the orbital moment, which opposes the spin and is usually as large or larger. The real moments on plutonium, and their order, may be quite different, or they may vanish. With five 5f electrons plutonium's real moment is about 1 μB at most, and with six it is zero, so a larger spin here doesn't mean a larger real moment.", "r²SCAN puts the filled 5f levels of plutonium too high and the empty ones too low, so the real gap may be much wider than r²SCAN's.", "With spin–orbit coupling a gap in r²SCAN+rVV10 is usually too narrow, so it needn't be nearer the real one than the gap without.", "r²SCAN+rVV10 can choose the wrong magnetic order, or give one to a crystal that really has none."], "caution": "The crystal's structure or ground state is in some doubt; see the notes after the results.", "values": {"is_altermagnet": false, "largest_spin_moment_within_a_sphere_μB": 4.19}, "structure": {"cell": {"a": 7.403, "b": 12.819, "c": 8.189, "beta": 107.4}, "sites": [["Rb", "2a", 0, 0, 0], ["Rb", "4g", 0, 0.3441, 0], ["Na", "2d", 0, 0.5, 0.5], ["Pu", "4h", 0, 0.1678, 0.5], ["Se", "4i", 0.2091, 0, 0.6924], ["Se", "8j", 0.2448, 0.3213, 0.6994]], "relaxed_in": "r²SCAN+rVV10", "starting_structure": "a calculated one from the Alexandria database"}, "ground_state": {"method": "r²SCAN+rVV10", "program": "dft", "energy_above_hull_meV_per_atom": 0, "magnetic_order": "antiferromagnetic"}, "notes_on_the_results": {"notes": ["In the calculated order, spins are opposed in half of the Pu–Pu pairs at 4.26 Å and in none at 4.30 Å. The real crystal's pattern can be another.", "It isn't an altermagnet, since a translation takes one spin's atoms to the other's, which makes the two spins' bands the same at every k-point. None of the orders that were searched is one.", "The remaining notes are on the crystal's structure and ground state.", "In its magnetic order, a distortion strains the crystal by up to 1.0% and shifts atoms by up to 0.01 Å, which is averaged out in the structure that is given.", "The ground state's band edges weren't searched for again with spin–orbit coupling, so its gap with that may be too wide."]}}